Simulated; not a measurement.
{"formula": "Ta3Ga2C", "space_group": "P4_132", "property": "electric field gradients and quadrupole couplings", "method": {"name": "r²SCAN", "program": "dft", "known_error": "In our tests on 74 crystals, 83 quadrupole couplings of various elements lay typically 10% from the measured ones, and within 25% four times in five, though small ones can be far off."}, "notes": ["The gradients are for atoms at rest. Vzz is the tensor's principal value of largest size. A coupling is the size of eQVzz/h, for the isotope's tabulated quadrupole moment Q (Stone, IAEA, INDC(NDS)-0833, 2021).", "Spin–orbit coupling is left out, which can move the gradients at and beside Ta. In our tests it moved some heavy elements' by next to nothing, and Bi's in Bi₂Se₃ by over half."], "caution": "Some of these results are doubtful; see the notes after them.", "values": {"sites": {"Ta": {"Vzz_1e21_V_per_m2": -45.5, "asymmetry": 0.77, "isotope": "181Ta", "quadrupole_coupling_size_MHz": 3490, "highest_NQR_line_MHz": 700}, "Ga": {"Vzz_1e21_V_per_m2": -4.99, "asymmetry": 0.0, "Vzz_axis": "along ⟨111⟩", "isotope": "69Ga", "quadrupole_coupling_size_MHz": 20.6, "highest_NQR_line_MHz": 10.3}, "C": {"Vzz_1e21_V_per_m2": -0.86, "asymmetry": 0.0}}}, "structure": {"cell": {"a": 7.029}, "sites": [["Ta", "12d", 0.125, 0.2047, 0.4547], ["Ga", "8c", 0.0691, 0.0691, 0.0691], ["C", "4a", 0.375, 0.375, 0.375]], "relaxed_in": "r²SCAN", "starting_structure": "a guess, made by putting other elements into another crystal's structure, and relaxing or resizing it with learned potentials"}, "ground_state": {"method": "r²SCAN", "program": "dft", "energy_above_hull_meV_per_atom": 50, "magnetic_order": "none"}, "notes_on_the_results": {"notes": ["Among the atoms of Ga, Vzz lies along 4 different directions.", "By Löwdin's projections, Ga's p orbital along the axis of Vzz holds 0.91 electrons, and the two across it 0.78 each on average. These counts move charge from anions to cations, so they compare only between sites with like neighbours, and to about 0.03 electron. In our tests an imbalance of under 0.2 electron followed the gradient poorly.", "At Ta and C, a coarser mesh of k-points may change the gradient by up to a quarter, or by 0.04 × 10²¹ V/m² where it is small."]}, "run_times": {"this_property": ["r²SCAN single point with electric field gradients (24 atoms, 9×9×9 k-mesh): 20 s on 16 vCPUs (AMD EPYC).", "r²SCAN single point with electric field gradients (24 atoms, 256 k-points): 36 s on 4 vCPUs (AMD EPYC).", "r²SCAN single point (24 atoms, 256 k-points): 49 s on 4 vCPUs (AMD EPYC).", "Together these used 11 vCPU-minutes."]}}